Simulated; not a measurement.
{"formula": "ZrIrZn11", "space_group": "C2/m", "property": "Bader charges", "method": {"name": "r²SCAN, with Bader's analysis of the density", "program": "our DFT code", "known_error": "In our tests on over 100 crystals, our DFT code's and VASP's mean charges of an element differed by 0.01 e in the median, and by about 0.3 e at most, in perchlorates, where our DFT code's match a calculation with all the electrons."}, "notes": ["Sites are numbered by element in the order of the structure's list, and are given only where an element's atoms differ by 0.05 e or more.", "A Bader charge is not an oxidation state: in a salt it's usually smaller, and in an alloy it also counts how the atoms share the space.", "Our own script averages the atoms' charges, and gives any maximum of the density on a bond between two like atoms of a non-metal or metalloid to those atoms.", "Electrons between the atoms, as in an electride, count as an atom's unless the density has a maximum there.", "The values leave out spin–orbit coupling."], "values": {"mean_charges_e": {"Zr": 1.52, "Ir": -1.34, "Zn": -0.02}, "charges_of_unlike_sites_e": {"Zn1": 0.14, "Zn2": -0.16, "Zn3": -0.04, "Zn4": 0.05}, "mean_basin_volumes_Å3": {"Zr": 16.2, "Ir": 20.4, "Zn": 14.0}}, "structure": {"cell": {"a": 5.067, "b": 12.367, "c": 6.551, "beta": 111.43}, "sites": [["Zr", "2a", 0, 0, 0], ["Ir", "2c", 0, 0, 0.5], ["Zn", "2d", 0, 0.5, 0.5], ["Zn", "4e", 0.25, 0.25, 0], ["Zn", "8j", 0.102, 0.3939, 0.2095], ["Zn", "8j", 0.1589, 0.1744, 0.3515]], "relaxed_in": "r²SCAN", "starting_structure": "a calculated one from the Alexandria database"}, "ground_state": {"method": "r²SCAN", "program": "our DFT code", "energy_above_hull_meV_per_atom": 58, "magnetic_order": "none"}, "run_times": {"this_property": ["Our DFT code, r²SCAN single point with Bader charges (13 atoms, 450 k-points): 22 s on 16 vCPUs (AMD EPYC)."]}}